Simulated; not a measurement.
{"formula": "Pb3O4", "space_group": "P4_2/mbc", "property": "Bader charges", "method": {"name": "r²SCAN, with Bader's analysis of the density", "program": "our DFT code", "known_error": "In our tests on over 100 crystals, our DFT code's and VASP's mean charges of an element differed by 0.01 e in the median, and by about 0.3 e at most, in perchlorates, where our DFT code's match a calculation with all the electrons."}, "notes": ["Sites are numbered by element in the order of the structure's list, and are given only where an element's atoms differ by 0.05 e or more.", "A Bader charge is not an oxidation state: in a salt it's usually smaller, and in an alloy it also counts how the atoms share the space.", "Our own script averages the atoms' charges, and gives any maximum of the density on a bond between two like atoms of a non-metal or metalloid to those atoms.", "The values leave out spin–orbit coupling.", "The remaining notes are on the crystal's structure and ground state.", "The gap in r²SCAN is typically 20 to 30% too narrow, by our tests."], "values": {"mean_charges_e": {"Pb": 1.57, "O": -1.18}, "charges_of_unlike_sites_e": {"Pb1": 2.1, "Pb2": 1.3}, "mean_basin_volumes_Å3": {"Pb": 23.4, "O": 15.3}}, "structure": {"cell": {"a": 8.904, "c": 6.628}, "sites": [["Pb", "4d", 0, 0.5, 0.25], ["Pb", "8h", 0.1453, 0.1642, 0], ["O", "8g", 0.329, 0.829, 0.25], ["O", "8h", 0.0946, 0.6341, 0]], "relaxed_in": "r²SCAN", "starting_structure": "a measured one from the Crystallography Open Database"}, "ground_state": {"method": "r²SCAN", "program": "our DFT code", "energy_above_hull_meV_per_atom": 0, "magnetic_order": "none"}, "run_times": {"this_property": ["Our DFT code, r²SCAN single point with Bader charges (28 atoms, 72 k-points): 24 s on 4 vCPUs (AMD EPYC)."]}}